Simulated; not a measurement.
{"formula": "Ba2SrTeO6", "space_group": "R-3", "property": "relaxed structure and formation energy", "method": {"name": "r²SCAN", "program": "dft", "known_error": "On oxides and halides in our tests, it missed measured formation enthalpies by 0.07 eV per atom and volumes by 1% on average. Its competing phases and elements may have used any of our builds. Put on one zero, their energies agreed within 0.13 meV per atom in nine of ten, but about one magnetic run in fifty ended in another state."}, "notes": ["A learned potential took the relaxation's first steps, and DFT finished it. No distortion of lower symmetry was looked for, except any that an order of spins or orbitals brings, so the crystal may be unstable against one.", "The values with spin–orbit coupling rest on a further run, with no atom moved. All the others leave it out.", "The hull is built from a list of measured and predicted phases of these elements, in the same method. Most of those were relaxed by a learned potential and then loosely by DFT, which in a few left the potential's cell as it was.", "The formation energy is relative to bcc Ba, fcc Sr (ferromagnetic in r²SCAN, unlike the real metal; the moments lower that metal by about 8 meV per Sr atom), trigonal Te and O₂ molecules.", "Our list of phases has no other structure of this formula, so none was compared.", "The gap in r²SCAN is typically 20 to 30% too narrow, by our tests."], "structure": {"cell": {"a": 6.113, "c": 14.745}, "sites": [["Ba", "6c", 0, 0, 0.2516], ["Sr", "3a", 0, 0, 0], ["Te", "3b", 0, 0, 0.5], ["O", "18f", 0.0399, 0.4721, 0.2422]], "relaxed_in": "r²SCAN", "before_relaxation": {"source": "a calculated one from the Materials Project", "space_group": "R-3", "cell": {"a": 6.189, "c": 14.9}, "sites": [["Ba", "6c", 0, 0, 0.2521], ["Sr", "3a", 0, 0, 0], ["Te", "3b", 0, 0, 0.5], ["O", "18f", 0.0399, 0.4689, 0.2426]]}}, "values": {"formation_energy_eV_per_atom": -2.562, "energy_above_hull_meV_per_atom": 0, "cohesive_energy_eV_per_atom": 5.08, "band_gap_eV": 4.26, "gap_is_direct": false, "least_direct_gap_eV": 4.38, "density_g_per_cm3": 6.12, "volume_Å3_per_atom": 15.91, "magnetic_order": "none", "formation_energy_with_spin_orbit_eV_per_atom": -2.555, "band_gap_with_spin_orbit_eV": 4.27, "least_direct_gap_with_spin_orbit_eV": 4.39, "dimensions_of_bonding": 3, "is_polar": false, "nearest_neighbours_Å": {"Te–O": 1.93, "Sr–O": 2.41, "Ba–O": 2.78}, "neighbours": {"Ba": "12 O at 2.78 to 3.36 Å [distorted BaO₁₂ cuboctahedron]", "Sr": "6 O at 2.41 Å [SrO₆ octahedron]", "Te": "6 O at 1.93 Å [TeO₆ octahedron]", "O": "1 Te at 1.93 Å, 1 Sr at 2.41 Å and 4 Ba at 2.78 to 3.36 Å"}, "shortest_distances_of_other_pairs_Å": {"Ba–Te": 3.66, "Ba–Sr": 3.71}, "lowest_mixture_of_other_formulas": [{"formula": "Ba3TeO6", "space_group": "P-1", "share_of_atoms": 0.667, "formation_energy_eV_per_atom": -2.497, "structure_is_by_analogy": true}, {"formula": "Sr3TeO6", "space_group": "P-1", "share_of_atoms": 0.333, "formation_energy_eV_per_atom": -2.558, "structure_is_from": "the Materials Project"}], "energy_above_that_mixture_meV_per_atom": -45}, "notes_on_the_results": {"notes": ["Through its 12 O, Ba shares faces with 6 Ba, 4 Sr and 4 Te, and corners with 12 Ba. Through its 6 O, Sr shares faces with 8 Ba, and corners with 6 Te. Through its 6 O, Te shares faces with 8 Ba, and corners with 6 Sr.", "The relaxed crystal is itself among the listed phases, one from the Materials Project, and the Materials Project or the COD lists a sample in its space group.", "No moments survive from a start with parallel spins.", "The band gap is indirect, from the zone-boundary point k = (0, 0.5, 1) to Γ. The least direct gap lies at Γ. Here k is in the reciprocal axes of the conventional cell."]}, "run_times": {"relaxation_and_ground_state": ["r²SCAN single point, 3 runs (10 atoms): from 8 s (4×4×4 k-mesh, spin-polarised) to 10 s (50 k-points) on 4 vCPUs, summing to 27 s.", "r²SCAN relaxation (10 atoms, 4×4×4 k-mesh, 5 steps): 9 s on 4 vCPUs (Intel Xeon 6975P-C).", "r²SCAN single point with band energies, 2 runs (10 atoms, 4×4×4 k-mesh): 5 s (bands at 25 k-points) and 11 s (bands at 80 k-points) on 4 vCPUs.", "r²SCAN+SOC single point with band energies (10 atoms, 50 k-points, bands at 9 k-points): 6 s on 4 vCPUs (AMD EPYC 9R45).", "Together these used 3.9 vCPU-minutes."]}}